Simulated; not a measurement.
{"formula": "NaLi4AuO4", "space_group": "C2/m", "property": "effective masses", "method": {"name": "r²SCAN without spin–orbit coupling or phonons, as the bare bands' conductivity masses, averaged over each edge's carriers at 300 K", "program": "The DFT code and BoltzTraP2 26.3.1", "known_error": "We have no test on the edges of a gap that may lie between d levels, whose masses depend strongly on the functional."}, "notes": ["A carrier's mass is the harmonic mean over directions.", "The distance to the next band is the least at one k-point, among the states within 0.1 eV of the edge.", "Spin–orbit coupling on its heavy atoms can change the masses markedly.", "Coordinates of k are in the reciprocal axes of the conventional cell.", "The remaining notes are on the crystal's structure and ground state.", "In our tests on compounds of Rh, Ir, Pd, Pt or Au with oxygen or a halogen, the gap in r²SCAN was typically 30 to 50% narrower than HSE06's, which may itself be too wide."], "structure": {"cell": {"a": 4.748, "b": 9.73, "c": 4.748, "beta": 99.46}, "sites": [["Na", "2a", 0, 0, 0], ["Li", "4g", 0, 0.2785, 0], ["Li", "4h", 0, 0.2132, 0.5], ["Au", "2d", 0, 0.5, 0.5], ["O", "8j", 0.2236, 0.349, 0.7356]], "relaxed_in": "r²SCAN", "starting_structure": "a calculated one, made by putting other elements into a structure from the Materials Project or the Crystallography Open Database and relaxing it with the learned potential PET-OMat"}, "values": {"electron_mass_mₑ": 1.2, "electron_masses_by_direction_mₑ": {"at 5° from [101]": 0.84, "along b": 0.89, "at 5° from [10−1]": 7.0}, "electron_density_of_states_mass_mₑ": 1.6, "effective_density_of_conduction_states_at_300_K_per_cm3": 5.2e+19, "conduction_bottom_at": "zone-boundary point k = (0, 1, 0.5)", "distance_to_the_next_conduction_band_eV": 2.69, "hole_mass_mₑ": 2.4, "hole_masses_by_direction_mₑ": {"at 9° from [101]": 1.4, "along b": 2.8, "at 9° from [10−1]": 4.9}, "hole_density_of_states_mass_mₑ": 2.5, "effective_density_of_valence_states_at_300_K_per_cm3": 1e+20, "valence_top_at": "zone-boundary point k = (0, 1, 0.5)", "distance_to_the_next_valence_band_eV": 0.32}, "ground_state": {"method": "r²SCAN", "program": "dft", "energy_above_hull_meV_per_atom": 3, "magnetic_order": "none"}, "run_times": {"this_property": ["r²SCAN single point with band energies (10 atoms, 90 k-points, bands at 159 k-points): 13 s on 4 vCPUs (AMD EPYC).", "r²SCAN single point with band energies, 4 runs (10 atoms, 90 k-points): from 4 s (bands at 272 k-points) to 13 s (bands at 320 k-points) on 16 vCPUs, summing to 29 s.", "BoltzTraP2, band interpolation and Boltzmann transport (10 atoms, 3 bands, 674 irreducible k-points): 15 s on 4 vCPUs (Intel Xeon).", "Together these used 9.6 vCPU-minutes."]}}